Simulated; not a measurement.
{"formula": "CuRh2F11", "space_group": "Iba2", "property": "electric field gradients and quadrupole couplings", "method": {"name": "r²SCAN+U+rVV10 (U = 3 eV on Cu)", "program": "dft", "known_error": "In our tests on 74 crystals, none a known magnet or with a U, 83 quadrupole couplings lay typically 10% from the measured ones, but small ones can be far off, and in four salts with nearly degenerate d orbitals Fe's Mössbauer splittings were mostly 1.6 to 3 times too large."}, "notes": ["The gradients are for atoms at rest. Vzz is the tensor's principal value of largest size. A coupling is the size of eQVzz/h, for the isotope's tabulated quadrupole moment Q (Stone, IAEA, INDC(NDS)-0833, 2021). A site's number counts its element's sites in the structure's order.", "The gradients are those of the magnetic state, whose order, uneven filling of the orbitals or slight distortion can give a site a gradient or an asymmetry that the structure's symmetry forbids. Where it makes a site's atoms differ, the largest is given. An NQR line leaves out the hyperfine field of that order, which would split it.", "The remaining notes are on the crystal's structure and ground state.", "r²SCAN+U+rVV10 can choose the wrong magnetic order, or give one to a crystal that really has none.", "Where Cu is beyond divalent, the gap and the moments can be false: r²SCAN with a U gave both to LaCuO₃, whose films are paramagnetic metals (Wang et al., arXiv:2504.07369, 2025).", "With a U, an order of the d orbitals can distort a crystal far more than it really does."], "caution": "The crystal's structure or ground state is in some doubt; see the notes after the results.", "structure": {"cell": {"a": 7.341, "b": 10.914, "c": 9.564}, "sites": [["Cu", "4a", 0, 0, 0], ["Rh", "8c", 0.1908, 0.403, 0.2031], ["F", "4b", 0, 0.5, 0.2996], ["F", "8c", 0.0454, 0.3845, 0.0497], ["F", "8c", 0.1039, 0.2648, 0.2874], ["F", "8c", 0.1237, 0.1763, 0.603], ["F", "8c", 0.1463, 0.0755, 0.8621], ["F", "8c", 0.1919, 0.0477, 0.1299]], "relaxed_in": "r²SCAN+U+rVV10 (U = 3 eV on Cu)", "starting_structure": "a calculated one from the Alexandria database"}, "values": {"sites": {"Cu": {"Vzz_1e21_V_per_m2": -23.5, "asymmetry": 0.08, "Vzz_axis": "at 83° to its shortest bond (to F)", "isotope": "63Cu", "quadrupole_coupling_size_MHz": 125, "highest_NQR_line_MHz": 62.7}, "Rh": {"Vzz_1e21_V_per_m2": 14.7, "asymmetry": 0.75}, "F1": {"Vzz_1e21_V_per_m2": 15.0, "asymmetry": 0.3}, "F2": {"Vzz_1e21_V_per_m2": 19.8, "asymmetry": 0.5}, "F3": {"Vzz_1e21_V_per_m2": 18.7, "asymmetry": 0.43}, "F4": {"Vzz_1e21_V_per_m2": 21.2, "asymmetry": 0.33}, "F5": {"Vzz_1e21_V_per_m2": 19.3, "asymmetry": 0.17}, "F6": {"Vzz_1e21_V_per_m2": 13.2, "asymmetry": 0.56}}}, "ground_state": {"method": "r²SCAN+U+rVV10", "program": "dft", "energy_above_hull_meV_per_atom": 67, "magnetic_order": "ferromagnetic", "kind_of_order_is_decided_in_this_method": false}, "notes_on_the_results": {"notes": ["Among the atoms of Cu, Vzz lies along 2 different directions.", "By Löwdin's projections, Cu's d orbitals hold 9.13 electrons, and dxy + dx²−y² − (dxz + dyz)/2 − dz² is −0.79, with z along the axis of Vzz. These counts move charge from anions to cations, so they compare only between sites with like neighbours, and to about 0.03 electron. A positive imbalance makes Vzz more positive, but uneven p orbitals, which aren't counted, often outweigh it.", "The remaining notes are on the crystal's structure and ground state.", "The crystal's relaxation began in space group Ibam with 28 atoms in the primitive cell, and didn't keep that symmetry.", "The magnetic order is undecided, since the lowest states are too close to rank with confidence.", "The electrons with a U may settle in several states, and this is the lowest that a search found in this cell.", "The crystal has moments on Rh, which has no U, and in our tests on such compounds so narrow a gap in r²SCAN+U+rVV10 was typically a seventh of HSE06's.", "The ground state leaves out spin–orbit coupling, which is strong on Rh, and can change or remove the moments, and with them the order and any gap."]}, "run_times": {"this_property": ["r²SCAN+U+rVV10 single point with electric field gradients (56 atoms, 128 k-points, spin-polarised): 8.4 min on 16 vCPUs (AMD EPYC).", "r²SCAN+U+rVV10 single point (56 atoms, 128 k-points, spin-polarised): 9.6 min on 16 vCPUs (AMD EPYC).", "Together these used 4.8 vCPU-hours."]}}